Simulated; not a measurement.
{"material": "amorphous Ga₂O₃ on GaN", "family": "amorphous insulators on GaN and silicon carbide", "design": {"channel": "GaN", "host": "Ga", "guest": null, "share": 0.1, "nitrogen": 0}, "what": "one cell of amorphous Ga₂O₃", "formula": "Ga50O75", "method": "Quenched from the melt with the learned potential PET-MAD, which also gave the vibrations, and relaxed with its cell in r²SCAN (our DFT code). The gap with vibrations is from one snapshot, so its difference from the gap at rest is noisy. A gap is at Γ. It passes over one filled level for every 20 anions, and up to as many empty ones that are spread over fewer than ten atoms. The optical permittivity is from r²SCAN in VASP.", "check_against_measurements": {"summary": "Barriers for holes were compared with 18 photoemission values from three groups, mostly of simple oxides on GaN. A change of insulator within one group's values was 0.63 eV off, against 1.03 eV for predicting no change, but among the metal oxides alone it was hardly better than predicting no change. Barriers for electrons failed the same check (1.6 eV off, no better than no change), and oxynitrides, the interface's own dipole and the other properties are unchecked.", "properties": {"barrier for holes": {"bar": "missed, with an error in a change of 0.63 eV, where 0.5 was allowed and predicting no change gives 1.03", "least_change_taken_as_resolved": "0.65 eV"}}, "failed": {"barrier for electrons": "an error in a change of 1.63 eV, against a bar of 0.50 and 1.60 for predicting no change"}}, "caveats": ["The hybrid's gaps of these glasses can miss those of real films by about 2 eV either way. Silica's is 9.9 eV against a measured 8.9 (Afanas'ev and Stesmans, 2000), and MgO's barriers on GaN are 2.3 eV for holes and 0.1 for electrons, against a measured 1.2 and 2.8 (Supardan and colleagues, 2019)."], "caution": "Some of these results are doubtful; see the notes after them.", "quench_ps": 14.7, "partly_crystallised": false, "density_g_cm3": 4.569, "optical_permittivity_zz": 3.154, "gap_ev": {"r2scan": 2.607, "hse06": 3.769, "dielectric_dependent_pbe0": 5.183, "dielectric_dependent_pbe0_with_vibrations": 5.018}, "cations": {"Ga": {"anions_around": 4.32, "median_bond_angstrom": 1.871}}, "largest_force_left_ev_angstrom": 0.02, "structure_from_learned_potential": {"lattice_angstrom": [[11.955, 0.0, 0.0], [0.0, 11.955, 0.0], [0.0, 0.0, 11.955]], "sites_fractional": [["O", 0.7331, 0.2117, 0.5682], ["O", 0.4806, 0.5167, 0.9303], ["O", 0.3495, 0.7228, 0.8114], ["O", 0.7755, 0.6097, 0.1484], ["Ga", 0.6459, 0.0886, 0.603], ["Ga", 0.0588, 0.3709, 0.3061], ["Ga", 0.2788, 0.462, 0.6598], ["Ga", 0.8094, 0.496, 0.2475], ["O", 0.2168, 0.8405, 0.2515], ["O", 0.9524, 0.487, 0.3144], ["Ga", 0.6121, 0.3149, 0.2398], ["Ga", 0.071, 0.6071, 0.6781], ["Ga", 0.4909, 0.3673, 0.9983], ["O", 0.1607, 0.7375, 0.6477], ["O", 0.3549, 0.1397, 0.6289], ["O", 0.4735, 0.7917, 0.9615], ["O", 0.3557, 0.5889, 0.6013], ["Ga", 0.9279, 0.7788, 0.8646], ["Ga", 0.6806, 0.7139, 0.7612], ["Ga", 0.787, 0.3391, 0.9743], ["O", 0.9598, 0.8916, 0.627], ["Ga", 0.8951, 0.7395, 0.6002], ["Ga", 0.744, 0.1, 0.3417], ["Ga", 0.8978, 0.033, 0.6722], ["O", 0.4917, 0.2456, 0.8967], ["Ga", 0.8652, 0.9573, 0.123], ["Ga", 0.619, 0.4985, 0.8487], ["Ga", 0.6042, 0.5079, 0.4018], ["O", 0.2736, 0.2302, 0.8235], ["O", 0.761, 0.354, 0.1941], ["O", 0.6178, 0.1891, 0.3307], ["O", 0.2273, 0.0637, 0.2625], ["O", 0.866, 0.2188, 0.0334], ["Ga", 0.3723, 0.278, 0.5564], ["O", 0.4556, 0.056, 0.2492], ["Ga", 0.4357, 0.8608, 0.8087], ["O", 0.1582, 0.1613, 0.4658], ["O", 0.5689, 0.6002, 0.7358], ["Ga", 0.8771, 0.2483, 0.5016], ["Ga", 0.2843, 0.7927, 0.1174], ["O", 0.5847, 0.8472, 0.7708], ["O", 0.8001, 0.0797, 0.1943], ["O", 0.3077, 0.6461, 0.0576], ["Ga", 0.3287, 0.9919, 0.579], ["Ga", 0.115, 0.9572, 0.2496], ["Ga", 0.5059, 0.5325, 0.6109], ["Ga", 0.2459, 0.1973, 0.3407], ["O", 0.203, 0.3326, 0.2901], ["Ga", 0.9083, 0.4942, 0.4683], ["O", 0.416, 0.388, 0.6622], ["O", 0.8577, 0.7578, 0.4496], ["O", 0.0689, 0.2666, 0.6974], ["O", 0.2414, 0.3658, 0.5427], ["O", 0.9329, 0.7086, 0.9956], ["O", 0.1688, 0.9792, 0.6103], ["O", 0.3121, 0.1517, 0.0542], ["O", 0.3887, 0.2271, 0.41], ["O", 0.8622, 0.8443, 0.2278], ["Ga", 0.5288, 0.876, 0.0805], ["O", 0.9511, 0.1167, 0.5541], ["Ga", 0.2477, 0.5073, 0.0778], ["Ga", 0.0665, 0.9587, 0.9747], ["Ga", 0.6949, 0.9446, 0.8176], ["O", 0.1022, 0.2915, 0.9502], ["O", 0.5584, 0.1438, 0.7205], ["O", 0.5608, 0.452, 0.2726], ["O", 0.8362, 0.3926, 0.562], ["Ga", 0.407, 0.1573, 0.7805], ["O", 0.4172, 0.8389, 0.1854], ["O", 0.5637, 0.6252, 0.4922], ["O", 0.5806, 0.4136, 0.525], ["O", 0.8519, 0.2141, 0.3538], ["O", 0.0582, 0.864, 0.8471], ["O", 0.0285, 0.9738, 0.1286], ["Ga", 0.3139, 0.7224, 0.6605], ["O", 0.3308, 0.3894, 0.0316], ["O", 0.7841, 0.2527, 0.8445], ["O", 0.8911, 0.4508, 0.9998], ["Ga", 0.8637, 0.2266, 0.1923], ["Ga", 0.1157, 0.2808, 0.5591], ["O", 0.9554, 0.0959, 0.8007], ["O", 0.1648, 0.5113, 0.7418], ["Ga", 0.6999, 0.7085, 0.4637], ["O", 0.6376, 0.3761, 0.7514], ["O", 0.5565, 0.0327, 0.5013], ["O", 0.5214, 0.2693, 0.1224], ["O", 0.4694, 0.0077, 0.0263], ["Ga", 0.6327, 0.2249, 0.8285], ["Ga", 0.7324, 0.7558, 0.2032], ["Ga", 0.0227, 0.3772, 0.0491], ["O", 0.9994, 0.2978, 0.1828], ["Ga", 0.074, 0.0372, 0.499], ["Ga", 0.0987, 0.8704, 0.6978], ["Ga", 0.3034, 0.0195, 0.9664], ["Ga", 0.6943, 0.3563, 0.612], ["O", 0.8973, 0.9733, 0.9736], ["O", 0.7777, 0.986, 0.4298], ["O", 0.7615, 0.5392, 0.3934], ["Ga", 0.3447, 0.9448, 0.2839], ["Ga", 0.8315, 0.5993, 0.9998], ["O", 0.1071, 0.4903, 0.1092], ["O", 0.3556, 0.9852, 0.4308], ["Ga", 0.2544, 0.2675, 0.9712], ["O", 0.7286, 0.6063, 0.8807], ["O", 0.3745, 0.0051, 0.8283], ["O", 0.6937, 0.0674, 0.9045], ["O", 0.0269, 0.952, 0.3791], ["O", 0.6478, 0.4017, 0.9777], ["Ga", 0.4562, 0.131, 0.1144], ["Ga", 0.1024, 0.186, 0.8183], ["O", 0.9825, 0.5999, 0.55], ["O", 0.6509, 0.7464, 0.3271], ["O", 0.7876, 0.8213, 0.8206], ["Ga", 0.8796, 0.8887, 0.3766], ["O", 0.9542, 0.6871, 0.7398], ["O", 0.3757, 0.8637, 0.6517], ["Ga", 0.8448, 0.1153, 0.9133], ["Ga", 0.4132, 0.6533, 0.934], ["Ga", 0.4876, 0.1064, 0.3919], ["O", 0.0119, 0.3432, 0.4601], ["O", 0.7489, 0.0048, 0.6818], ["O", 0.1532, 0.0691, 0.9118], ["O", 0.6769, 0.8529, 0.0985], ["O", 0.7428, 0.7096, 0.6174], ["O", 0.2259, 0.8943, 0.0176]]}, "structure_after_r2scan": {"lattice_angstrom": [[12.084, 0.343, 0.078], [0.343, 11.614, -0.138], [0.078, -0.138, 12.148]], "sites_fractional": [["O", 0.7273, 0.2143, 0.5578], ["O", 0.4739, 0.5123, 0.919], ["O", 0.3402, 0.7299, 0.8187], ["O", 0.7728, 0.6158, 0.1541], ["Ga", 0.6474, 0.0876, 0.5914], ["Ga", 0.0513, 0.3705, 0.3073], ["Ga", 0.2934, 0.4374, 0.6768], ["Ga", 0.8051, 0.5023, 0.2537], ["O", 0.2209, 0.8305, 0.2491], ["O", 0.9446, 0.4931, 0.3209], ["Ga", 0.6074, 0.3235, 0.2326], ["Ga", 0.0742, 0.5956, 0.6878], ["Ga", 0.4881, 0.3669, 0.993], ["O", 0.159, 0.7246, 0.6493], ["O", 0.3499, 0.1152, 0.627], ["O", 0.4842, 0.7842, 0.9521], ["O", 0.3679, 0.5682, 0.6247], ["Ga", 0.928, 0.788, 0.87], ["Ga", 0.689, 0.718, 0.7654], ["Ga", 0.7872, 0.3433, 0.9677], ["O", 0.9608, 0.8858, 0.6313], ["Ga", 0.8987, 0.7348, 0.6071], ["Ga", 0.7527, 0.1067, 0.3358], ["Ga", 0.8982, 0.0356, 0.6706], ["O", 0.4918, 0.2438, 0.8932], ["Ga", 0.8808, 0.9521, 0.1221], ["Ga", 0.6179, 0.5025, 0.8525], ["Ga", 0.5985, 0.5176, 0.4077], ["O", 0.2685, 0.2314, 0.8234], ["O", 0.755, 0.3609, 0.1973], ["O", 0.6198, 0.1929, 0.32], ["O", 0.2266, 0.0573, 0.2618], ["O", 0.8655, 0.2196, 0.0301], ["Ga", 0.3584, 0.2501, 0.5524], ["O", 0.4519, 0.0559, 0.2456], ["Ga", 0.4382, 0.8585, 0.8024], ["O", 0.1592, 0.1578, 0.468], ["O", 0.5737, 0.6144, 0.7434], ["Ga", 0.8733, 0.2478, 0.4987], ["Ga", 0.2868, 0.7954, 0.1149], ["O", 0.5866, 0.8539, 0.7638], ["O", 0.8093, 0.0817, 0.1915], ["O", 0.3044, 0.6473, 0.0528], ["Ga", 0.3274, 0.9696, 0.5733], ["Ga", 0.1172, 0.9521, 0.2514], ["Ga", 0.5201, 0.5689, 0.6122], ["Ga", 0.2424, 0.1921, 0.3411], ["O", 0.195, 0.3311, 0.293], ["Ga", 0.9076, 0.4928, 0.475], ["O", 0.4092, 0.3255, 0.677], ["O", 0.8639, 0.7573, 0.4565], ["O", 0.064, 0.2669, 0.6977], ["O", 0.2386, 0.3627, 0.5506], ["O", 0.9222, 0.7181, 0.9996], ["O", 0.1673, 0.9665, 0.6076], ["O", 0.3078, 0.1567, 0.0543], ["O", 0.3823, 0.2198, 0.4052], ["O", 0.866, 0.8448, 0.2301], ["Ga", 0.5299, 0.8712, 0.072], ["O", 0.9517, 0.1168, 0.5541], ["Ga", 0.2366, 0.5148, 0.0724], ["Ga", 0.0789, 0.9563, 0.9739], ["Ga", 0.6892, 0.9554, 0.8048], ["O", 0.0991, 0.3, 0.9486], ["O", 0.5643, 0.1345, 0.7184], ["O", 0.5492, 0.4598, 0.2839], ["O", 0.828, 0.3962, 0.563], ["Ga", 0.4087, 0.1699, 0.767], ["O", 0.4203, 0.8346, 0.1759], ["O", 0.5629, 0.6512, 0.4916], ["O", 0.5762, 0.4337, 0.5362], ["O", 0.8545, 0.2217, 0.3502], ["O", 0.0647, 0.8562, 0.8489], ["O", 0.0369, 0.9676, 0.128], ["Ga", 0.3072, 0.7091, 0.673], ["O", 0.3264, 0.3946, 0.0256], ["O", 0.7847, 0.2536, 0.8404], ["O", 0.8857, 0.4555, 0.9996], ["Ga", 0.8634, 0.2311, 0.1864], ["Ga", 0.1119, 0.2845, 0.5619], ["O", 0.9578, 0.0911, 0.7978], ["O", 0.1782, 0.5063, 0.7528], ["Ga", 0.7079, 0.7153, 0.4661], ["O", 0.6322, 0.3775, 0.7527], ["O", 0.5543, 0.0384, 0.4929], ["O", 0.516, 0.2743, 0.121], ["O", 0.4698, 0.0084, 0.0224], ["Ga", 0.634, 0.2207, 0.8266], ["Ga", 0.732, 0.7682, 0.2099], ["Ga", 0.0178, 0.3853, 0.0512], ["O", 0.994, 0.3046, 0.1807], ["Ga", 0.078, 0.0329, 0.4992], ["Ga", 0.0972, 0.866, 0.7001], ["Ga", 0.3085, 0.0234, 0.96], ["Ga", 0.6886, 0.3606, 0.6145], ["O", 0.907, 0.9688, 0.9735], ["O", 0.7833, 0.9956, 0.4294], ["O", 0.7524, 0.5464, 0.398], ["Ga", 0.3494, 0.9375, 0.2836], ["Ga", 0.824, 0.6095, 0.0045], ["O", 0.0995, 0.5, 0.1093], ["O", 0.3529, 0.9597, 0.4287], ["Ga", 0.2505, 0.2726, 0.9685], ["O", 0.7257, 0.6088, 0.8857], ["O", 0.3787, 0.0081, 0.8245], ["O", 0.6978, 0.0736, 0.9014], ["O", 0.0293, 0.9487, 0.379], ["O", 0.6445, 0.4031, 0.9796], ["Ga", 0.4501, 0.134, 0.1137], ["Ga", 0.1054, 0.1902, 0.8175], ["O", 0.9862, 0.59, 0.5603], ["O", 0.6606, 0.7743, 0.3384], ["O", 0.7882, 0.8282, 0.8199], ["Ga", 0.8847, 0.886, 0.3787], ["O", 0.9553, 0.6826, 0.7485], ["O", 0.3795, 0.8424, 0.6487], ["Ga", 0.8488, 0.1122, 0.9108], ["Ga", 0.4076, 0.655, 0.9323], ["Ga", 0.4997, 0.1105, 0.3777], ["O", 0.008, 0.3442, 0.4616], ["O", 0.7522, 0.0059, 0.6728], ["O", 0.1538, 0.0705, 0.9095], ["O", 0.6752, 0.8518, 0.0986], ["O", 0.7486, 0.7039, 0.6198], ["O", 0.2339, 0.898, 0.0137]]}, "notes_on_the_results": {"known_limit": "Against 12 measured cases on GaN and SiC, ten of this method's conduction edges were within about 0.8 eV, as often high as low. MgO's was about 3 eV too low, and that of an oxide of Al and Ti 1.5 eV too high. So a change in the barrier for electrons between insulators was no better than predicting none. "}, "run_times": ["r²SCAN and HSE06 on the channel's crystal in our DFT code (4 atoms): 11 s on 16 vCPUs (Intel Xeon).", "melt, quench and vibrations of the glass with PET-MAD, 6 runs (125 atoms): 2,142 to 2,286 s each on 4 vCPUs (AMD EPYC).", "r²SCAN relaxation of the glass in our DFT code, 6 runs (125 atoms): 135 to 645 s each on 16 vCPUs (AMD EPYC, Intel Xeon).", "levels of the glass in our DFT code, once with HSE06 and twice with dielectric-dependent PBE0, 6 runs (125 atoms): 434 to 827 s each on 16 vCPUs (AMD EPYC).", "melt and quench of the insulator on the channel with PET-MAD, 10 runs (307 atoms): 1,399 to 2,267 s each on 16 vCPUs (AMD EPYC).", "r²SCAN relaxation of the stack in our DFT code, 10 runs (397 atoms): 241 to 685 s each on 16 vCPUs (AMD EPYC, Intel Xeon)."]}